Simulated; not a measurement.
{"formula": "TiSn3O8", "space_group": "Immm", "property": "quasiparticle band gap", "method": {"name": "G₀W₀ from r²SCAN with the DFT code's correction for the incomplete basis, without phonons or spin–orbit coupling, but for the values that name the coupling", "program": "The DFT code, with the basis correction from", "known_error": "In our tests on 28 compounds of Ti, V or Cr, G₀W₀ from r²SCAN with the basis correction and the self-energy's diagonal alone missed 9 measured band gaps by 0.3 eV on average (by 6% in the median) and by 0.9 at worst, and was too wide in 7 and too narrow in 2. It lay from 0.27 eV below to 2.61 eV above the 19 measured optical gaps, which excitons can lower, and differed from them by 32% in the median. Spin–orbit coupling was included in 24 of those tests."}, "notes": ["For the gap with spin–orbit coupling, each band edge is moved as the coupling moves it in r²SCAN.", "Excitons absorb light below this gap: by some tens of meV in a covalent semiconductor, by up to several tenths of an eV in an oxide, and by 1 to 4 eV where molecular ions or separate groups, such as NO₂⁻ or VO₄³⁻, hold them.", "Coordinates of k are in the reciprocal axes of the conventional cell."], "caution": "Some of these results are doubtful; see the notes after them.", "structure": {"cell": {"a": 6.291, "b": 6.669, "c": 6.681}, "sites": [["Ti", "2a", 0, 0, 0], ["Sn", "2b", 0, 0.5, 0.5], ["Sn", "4f", 0.2492, 0.5, 0], ["O", "4g", 0, 0.2997, 0], ["O", "4h", 0, 0.1964, 0.5], ["O", "8m", 0.2392, 0, 0.1906]], "relaxed_in": "r²SCAN", "starting_structure": "an ordered model of a disordered alloy, made by putting other elements into a structure from the Materials Project or the Crystallography Open Database and relaxing it with the learned potential PET-OMat"}, "values": {"band_gap_eV": 4.02, "gap_type": "direct, or nearly so", "valence_top_at": "Γ", "conduction_bottom_at": "Γ", "least_direct_gap_eV": 4.02, "numerical_error_eV": 0.25, "quasiparticle_weight_at_valence_top": 0.75, "quasiparticle_weight_at_conduction_bottom": 0.75, "gap_between_the_same_states_in_r²SCAN_eV": 2.47, "gap_between_the_same_states_with_bare_exchange_eV": 15.7, "band_gap_with_spin_orbit_eV": 4.02, "least_direct_gap_with_spin_orbit_eV": 4.02}, "ground_state": {"method": "r²SCAN", "program": "dft", "energy_above_hull_meV_per_atom": 28, "band_gap_eV": 2.47, "band_gap_with_spin_orbit_eV": 2.47, "magnetic_order": "none"}, "notes_on_the_results": {"notes": ["Other k-points, in another valley or along a flat band, lie so near an edge in energy that whether the gap is direct is too close to tell. Taken at face value, the conduction band is about as high at the zone-boundary point k = (0, 0, 1) as at Γ.", "In r²SCAN the conduction-band bottom is at the zone-boundary point k = (0, 0, 1), where G₀W₀'s band is too near its own bottom to tell which is lower.", "On 64 k-points, with the screening and the empty bands cut off at 100 eV, G₀W₀'s gap is an unconverged 3.97 eV between the final edge states. Extrapolating the mesh, from 32 and 64 points, changes that by 0.00 eV. The DFT code's own correction for the incomplete basis, taken from two further runs on that finer mesh, one without it and one with it and with the program's own choice of bands and screening cutoff, changes it by +0.05 eV. The numerical error is about ±0.25 eV, mostly from the basis. The basis's share of that error isn't measured for this crystal, but is taken as 40% of the correction, and at least 0.25 eV.", "The compact d levels of Ti converge very slowly with the basis in GW, so where they form a band edge, the gap rests on the DFT code's correction for that basis, and may be off by a few tenths of an eV. Its accuracy isn't established for Ti, where the error may be larger.", "Spin–orbit coupling changes r²SCAN's gap by under 0.02 eV.", "As is usual, this G₀W₀ takes only the self-energy's diagonal, and linearises the quasiparticle equation. The weights Z are from the runs without the basis correction.", "The DFT code gives the quasiparticle levels and their correction for the basis, and our own scripts extrapolate them in k-points and interpolate them onto a denser mesh of k-points."]}, "run_times": {"this_property": ["G₀W₀@r²SCAN quasiparticle energies with their ground state (12 atoms, 32 k-points, 369 bands, 100 eV screening cutoff): 20 s on 4 vCPUs (AMD EPYC).", "G₀W₀@r²SCAN quasiparticle energies with their ground state (12 atoms, 4×4×4 k-mesh, 369 bands, 100 eV screening cutoff): 14 s on 16 vCPUs (AMD EPYC).", "r²SCAN single point with band energies (12 atoms, 4×4×4 k-mesh, bands at 14 k-points): 6 s on 4 vCPUs (AMD EPYC).", "G₀W₀@r²SCAN quasiparticle energies without the basis correction, with their ground state (12 atoms, 4×4×4 k-mesh, 369 bands, 100 eV screening cutoff): 37 s on 4 vCPUs (Intel Xeon).", "G₀W₀@r²SCAN quasiparticle energies with the basis correction, with their ground state (12 atoms, 4×4×4 k-mesh, 260 bands, 100 eV screening cutoff): 35 s on 4 vCPUs (Intel Xeon).", "r²SCAN+SOC single point with band energies (12 atoms, 4×4×4 k-mesh, with a search for the band edges over many further k-points): 9 s on 16 vCPUs (AMD EPYC).", "Together these used 13 vCPU-minutes."]}}